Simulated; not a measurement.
{"title": "Selective deposition: the packing of a layer of SiMe₃(NEt₂) [(diethylamino)trimethylsilane] on bare W(110)", "series": [{"series": "Selective deposition: a layer of SiMe₃(NEt₂) [(diethylamino)trimethylsilane] on each surface", "what_changes": "the surface"}, {"series": "Selective deposition: a layer of each inhibitor on bare W(110)", "what_changes": "the inhibitor"}], "layer": "a layer of SiC₇H₁₈N from SiMe₃(NEt₂), held by C–W and N–W bonds", "equation": "SiMe₃(NEt₂) → SiC₇H₁₈N* + ½ H₂", "notation": "A star marks what is bound to the surface.", "method": {"slab": "The slab was cut from the bulk crystal, with 4 atomic layers. The lowest 2 are held at the bulk's places. Its pattern was then repeated in a wider cell. For this record DFT relaxed all but the 42 held atoms of the slab's 84 (W₈₄), in a periodic cell of 12.94 by 12.94 Å at 118° (1.48 nm²) that is 25 Å high.", "dft": "Plane-wave PAW DFT, with a cutoff of 510 eV (around which the plane waves fade out), a 2×2 mesh of k-points shifted from Γ by 0.5 and 0.5 of a step, Gaussian smearing of 0.2 eV and a dipole correction. Each gas is one molecule in a box, at the same cutoff. Structures were converged on r²SCAN+rVV10's own forces, nearly always to 0.04 eV/Å, and to 0.1 unless a doubt says otherwise, by our optimiser, in which a learned potential only chooses the next point. Each energy is then a single point with a search for lower electronic states, magnetic ones included. The values in optB88-vdW, rev-vdW-DF2 and RPBE are such single points on r²SCAN+rVV10's structures, and not those methods' own minima or saddles. RPBE has no dispersion term, so can put a state that dispersion binds, as it does a large adsorbed molecule, far too high.", "form": "Its form is the product of a first reaction on the clean face: scission of one of its C–H bonds. Our rule on r²SCAN+rVV10's rates picked it as the likeliest to last, of the forms that were calculated. The hydrogen that it leaves on the face is taken to go as H₂, with no barrier calculated. The fragment may well go on to lose more, which this layer leaves out.", "search": "Molecules were added one at a time, from 405 starts in all, which the potential PET-MAD (PET-MAD-S 1.6, learned from r²SCAN without spin), with D3(BJ) added, relaxed and ranked. The molecules could change their sites, and evenly spaced starts were tried too. The best were also annealed from 450 K with a second learned potential. At each listed coverage DFT took a few steps from the best few of each search, and relaxed the lowest. A lower packing may exist."}, "known_errors": ["This method's transition states missed our check against measurements: r²SCAN+rVV10 put 18 of 19, mostly of small molecules on silicon and metals, lower against the gas than experiments do, and was off by 0.38 eV on average (76% of their mean size, or 3.7 decades in a rate at 250 °C), and rev-vdW-DF2 by 0.30 eV (59%). A second check judged r²SCAN+rVV10's mean errors by pass marks that we fixed beforehand. Its measurements are mostly of small molecules, and its desorptions mostly of weakly bound ones, near 200 K. The 55 free-energy barriers to desorption from metals were 22% off, mostly too high, which passes, but is no better than guessing one value for all (rev-vdW-DF2 was 30% off, mostly too low, and misses). Without Au and Ag r²SCAN+rVV10's error is 32%, which would miss. The 31 on bare oxides and graphite were 18% off, which passes (rev-vdW-DF2 was 29% off, and misses). The 20 prefactors of desorption were 1.5 decades off, mostly too high, which only just passes, but is no better than guessing one value for all. The 16 free-energy barriers to a first reaction on metals were 26% off, mostly too low, which misses (rev-vdW-DF2 was 26% off, mostly too low, and misses). The 14 free-energy barriers to a layer's decomposition on metals were 51% off, mostly too high, which misses, and is no better than guessing one value for all (rev-vdW-DF2 was 50% off, and misses). The worst was four times too high, in a perfect layer that left its fragments no free site, and 3 more layers gave no value. The 10 chances that a precursor reacts at a collision were 4.2 decades off, too high in 8, which misses, and is no better than guessing one value for all (rev-vdW-DF2 was 4.0 decades off, too high in 8, and misses). About half of those references are our estimates from the dose that saturates a face, whereas the calculation is for its best site. The 12 chances that H₂ or CH₄ reacts at a collision with a metal were 1.6 decades off, too high in 12, which passes (rev-vdW-DF2 was 1.0 decades off, too high in 10, and passes). The 43 full layers' densities were 27% off, which misses. On metals the outcome was right for 42 of 43 molecules that react on heating, and 18 of 27 that leave whole, which misses. Another 5 of its slowest cases hadn't ended. No rate was checked for a precursor of Mo, Ru or Hf, on a native oxide, or for any precursor on a layer.", "Of 30 random early layers that were searched again, twice as hard and from another seed, 28 (nine on conductors) were compared in r²SCAN+rVV10, as the other two had since been given another form. The full layer's count changed in 10 (36%), by one molecule in seven and by two in three, so its density is rough. At the same coverage the mean energy of adding moved by 0.05 eV on average (4% of its mean size), either way. The first molecule's moved by over 0.1 eV in five, and by 0.69 eV (32%) at most.", "Every molecule takes one form, that of the first on the clean face, and counts only if it lies about as close to the face as that. Later reactions, such as further bonds to the face or cross-links, are left out, as are the barriers to adding each molecule. The cell holds a whole number of molecules, so the density comes in steps of 0.67 per nm². A real layer has disorder and gaps that so small a cell can't show.", "Energies are electronic ones, extrapolated to no smearing, with no zero-point, thermal or entropy terms and no spin–orbit coupling. They hold for this slab and coverage, and the slab's size wasn't varied for this case.", "These are calculated steps on ideal slabs, and no forecast of whether or where a film grows, even where the methods agree. A rule that we built on such steps called 22 of 50 published cases of selective deposition rightly (44%), where always saying “no selectivity” gets 25."], "doubts": ["Some of these results are doubtful; see the notes after them."], "coverages": {"about": "An energy of adding is the equation's, for each molecule that was added since the row before, and is negative where that is favourable. Heights are those of each molecule's top atom above the clean face's four highest heavy atoms. The hidden share and the widest opening (a circle's diameter) are of the molecules' van der Waals spheres, seen from straight above. The spacing is the mean distance to the nearest molecule's foot. Charges are Bader's, for each molecule's largest fragment. All but the energies are r²SCAN+rVV10's.", "in_order": [{"molecules": 0, "per_nm2": 0.0, "dipole_e_Å": 0.07, "work_function_eV": 4.96}, {"molecules": 1, "per_nm2": 0.7, "energy_of_adding_eV": {"r²SCAN+rVV10": -1.52, "rev-vdW-DF2": -1.26, "optB88-vdW": -1.21, "RPBE": 0.79}, "bonds_to_the_face": {"Si–W": {"for_each_molecule": 1.0, "mean_Å": 3.15}, "C–W": {"for_each_molecule": 3.0, "mean_Å": 2.36}, "N–W": {"for_each_molecule": 1.0, "mean_Å": 2.45}}, "heights_Å": [5.4], "spacing_Å": 12.9, "hidden_share": 0.33, "widest_opening_Å": 7.0, "charge_e": -0.62, "dipole_e_Å": 1.09, "work_function_eV": 3.71}, {"molecules": 2, "per_nm2": 1.3, "bonds_to_the_face": {"Si–W": {"for_each_molecule": 0.5, "mean_Å": 3.14}, "C–W": {"for_each_molecule": 3.0, "mean_Å": 2.38}, "N–W": {"for_each_molecule": 0.5, "mean_Å": 2.47}}, "heights_Å": [5.5, 5.7], "spacing_Å": 6.9, "hidden_share": 0.66, "widest_opening_Å": 5.5, "charge_e": -0.65, "dipole_e_Å": 1.39, "work_function_eV": 3.34}, {"molecules": 3, "per_nm2": 2.0, "is": "the full layer", "bonds_to_the_face": {"Si–W": {"for_each_molecule": 0.7, "mean_Å": 3.15}, "C–W": {"for_each_molecule": 3.0, "mean_Å": 2.38}, "N–W": {"for_each_molecule": 0.7, "mean_Å": 2.46}}, "heights_Å": [5.4, 5.4, 5.8], "spacing_Å": 6.3, "hidden_share": 0.94, "widest_opening_Å": 1.3, "charge_e": -0.72, "dipole_e_Å": 1.8, "work_function_eV": 2.85}, {"molecules": 4, "per_nm2": 2.7, "is": "one more than the full layer", "bonds_to_the_face": {"C–W": {"for_each_molecule": 3.0, "mean_Å": 2.39}}, "heights_Å": [7.3, 7.5, 7.6, 7.7], "spacing_Å": 4.9, "hidden_share": 0.97, "widest_opening_Å": 1.3, "charge_e": -0.65, "dipole_e_Å": 1.56, "work_function_eV": 3.14}]}, "full_layer": {"criterion": "By our own criterion the layer is full once further molecules would each gain over 0.9 eV less than the first, on average. That is, roughly and within bounds of our own, how much more weakly a molecule could bind and still be taken up and stay at 200 °C.", "molecules": 3, "per_nm2": 2.0, "count_by_each_method_among_the_listed_coverages": {"r²SCAN+rVV10": 3, "rev-vdW-DF2": 3, "optB88-vdW": 3, "RPBE": 2}}, "values": [{"quantity": "the energy of adding the first molecule", "eV": {"r²SCAN+rVV10": -1.52, "rev-vdW-DF2": -1.26, "optB88-vdW": -1.21, "RPBE": 0.79}, "agreement": "The slab's 3 methods with dispersion agree on the sign, and span 0.31 eV, or 20% of r²SCAN+rVV10's value. RPBE, without dispersion, has the opposite sign to r²SCAN+rVV10."}, {"quantity": "the mean energy of adding a molecule, up to the full layer", "eV": {"r²SCAN+rVV10": -1.35, "rev-vdW-DF2": -1.09, "optB88-vdW": -1.12, "RPBE": 1.24}, "agreement": "The slab's 3 methods with dispersion agree on the sign, and span 0.26 eV, or 19% of r²SCAN+rVV10's value. RPBE, without dispersion, has the opposite sign to r²SCAN+rVV10."}], "notes": ["On a 3×3 mesh of k-points, r²SCAN+rVV10 moves the first molecule's energy by -0.09 eV (6%).", "On a 3×3 mesh of k-points, r²SCAN+rVV10 moves the full layer's mean energy by -0.03 eV (3%).", "optB88-vdW's values are less sure, since the program warned of the cell with 4 molecules (density in vacuum).", "rev-vdW-DF2's values are less sure, since the program warned of the cell with 4 molecules (density in vacuum).", "RPBE's values are less sure, since the program warned of the cell with 4 molecules (density in vacuum)."], "structure": {"about": "The full layer as r²SCAN+rVV10 relaxed it, in Å, without the hydrogens on carbon. The vacuum lies along +z.", "cell_in_the_plane": [[12.94, 0.0], [-5.99, 11.47]], "molecules": ["Si 5.51 1.35 15.64; C 6.69 1.91 14.29; C 4.10 2.50 16.10; C 6.56 1.35 17.20; C 5.53 -2.79 15.81; C 5.91 -1.34 15.97; N 5.02 -0.37 15.26; C 3.60 -0.58 15.69; C 3.35 -0.69 17.19", "Si -2.44 4.73 16.11; C -2.12 5.58 14.42; C -4.24 4.68 16.59; C -1.57 5.77 17.41; C 0.38 2.00 16.76; C -0.41 2.92 15.86; N -1.78 3.14 16.23; C -2.60 1.95 16.38; C -2.77 1.53 17.84", "Si 6.09 8.81 15.65; C 6.10 10.11 14.30; C 5.50 9.72 17.19; C 7.76 8.17 16.16; C 5.35 5.92 17.17; C 5.36 6.19 15.67; N 4.83 7.53 15.25; C 3.54 7.80 15.95; C 2.47 6.73 15.79"], "atoms_of_the_face_that_they_are_bonded_to": "W -0.82 10.91 12.80; W 5.04 2.17 12.66; W 4.63 7.59 12.81; W 7.71 0.53 12.61; W 7.55 3.32 12.66; W 4.43 10.36 12.61; W 10.04 4.36 12.71; W -3.09 7.10 12.64; W 7.11 8.74 12.65; W 0.03 0.00 12.65; W -0.41 5.48 12.65"}, "notes_on_the_results": {"doubts": ["The program warned of the cell with 4 molecules (density in vacuum)."]}, "run_times": ["search for a layer's packing with the learned potential PET-MAD and D3(BJ), 5 runs (111 to 219 atoms): 344 to 1,256 s each on 32 vCPUs (AMD EPYC).", "r²SCAN+rVV10 relaxation, with the learned potential PET-MAD choosing the steps, 3 runs (84 to 138 atoms): 91 to 171 s each on 16 vCPUs (AMD EPYC).", "r²SCAN+rVV10 single point, with a search for lower electronic states, 9 runs (84 to 192 atoms): 869 to 3,187 s each on 16 vCPUs (AMD EPYC, Intel Xeon).", "anneals by molecular dynamics, and relaxations with a learned potential, and not DFT, 4 runs (111 to 192 atoms): 143 to 222 s each on one shared H100.", "r²SCAN+rVV10 start of a relaxation, with the learned potential PET-MAD choosing the steps, 20 runs (111 to 192 atoms): 90 to 664 s each on 16 vCPUs (AMD EPYC, Intel Xeon).", "r²SCAN+rVV10 relaxation of a molecule in the DFT code, with the learned potential PET-MAD choosing the steps, 2 runs (2 to 28 atoms): 13 to 102 s each on 8 vCPUs (AMD EPYC, Intel Xeon).", "r²SCAN+rVV10 single point of a molecule in the DFT code, with a search for lower electronic states, 2 runs (2 to 28 atoms): 14 to 61 s each on 8 vCPUs (AMD EPYC, Intel Xeon).", "search for a layer's weakest molecule with the learned potential PET-MAD and D3(BJ) (165 atoms): 70 s on 16 vCPUs (AMD EPYC).", "rev-vdW-DF2 single point, with a search for lower electronic states, 6 runs (84 to 192 atoms): 353 to 492 s each on 16 vCPUs (AMD EPYC).", "optB88-vdW single point, with a search for lower electronic states, 6 runs (84 to 192 atoms): 400 to 1,145 s each on 16 vCPUs (AMD EPYC, Intel Xeon).", "RPBE single point, with a search for lower electronic states, 6 runs (84 to 192 atoms): 355 to 642 s each on 16 vCPUs (AMD EPYC, Intel Xeon).", "rev-vdW-DF2 single point of a molecule in the DFT code, with a search for lower electronic states, 2 runs (2 to 28 atoms): 14 to 30 s each on 8 vCPUs (AMD EPYC).", "optB88-vdW single point of a molecule in the DFT code, with a search for lower electronic states, 2 runs (2 to 28 atoms): 14 to 366 s each on 8 vCPUs (AMD EPYC, Intel Xeon).", "RPBE single point of a molecule in the DFT code, with a search for lower electronic states, 2 runs (2 to 28 atoms): 7 to 335 s each on 8 vCPUs (AMD EPYC, Intel Xeon).", "r²SCAN+rVV10 single point, with a search for lower electronic states (165 atoms): 682 s on 32 vCPUs (AMD EPYC)."]}